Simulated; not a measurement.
{"formula": "Na2AgBiBr6", "space_group": "R3", "property": "orbital make-up of the electronic states", "method": {"name": "r²SCAN+rVV10, with Löwdin's projections of the states", "program": "our DFT code", "known_error": "In our tests on 61 crystals, our DFT code and VASP agreed within 0.05 eV on a centre and 1 point on a share nine times in ten, but another choice of orbitals often changes a share by 10 to 60% of itself, and typically moves a centre by 0.1 eV, or by 0.3 for an early metal's d and 0.7 for a metal's p."}, "notes": ["Our DFT code projects the states on free atoms' orbitals, made orthogonal by Löwdin's method, and our own script averages over energy, so counts and shares are approximate.", "A shell's centre is the mean energy of the middle 80% of its filled states, over all its element's atoms, and its marks are the means around their 10% and 90% points. Its count includes its share of the bonds, so a formally empty shell has one too.", "Energies are from the valence-band top, and states are counted down to −12 eV, or −17 for Bi 6s, Bi 6p and Br 4p. A shell may have gaps between its marks, so its centre is a mean and needn't be a level. Weight in a distant band can pull a mark far out, and the centre too.", "The shares of the highest filled and the lowest empty state are means over any states that are degenerate with them. Those within 0.3 eV can differ, since a flatter band nearby can outweigh that state.", "The rest of the states lies in shells that aren't named, such as most elements' outer s, or in no orbital, as between the atoms. Most metals' empty p shells aren't projected on, so their neighbours' counts and shares take in part of that weight.", "These states are calculated without spin–orbit coupling, which would split Bi 6p and Br 4p.", "The remaining notes are on the crystal's structure and ground state.", "r²SCAN+rVV10 puts Cu's and Ag's filled d levels too high, so such a compound's gap is typically 1 to 2 eV too narrow, and can close.", "With spin–orbit coupling a gap in r²SCAN+rVV10 is usually too narrow, so it needn't be nearer the real one than the gap without."], "structure": {"cell": {"a": 7.255, "c": 19.633}, "sites": [["Na", "3a", 0, 0, 0], ["Na", "3a", 0, 0, 0.4941], ["Ag", "3a", 0, 0, 0.1945], ["Bi", "3a", 0, 0, 0.6874], ["Br", "9b", 0.0253, 0.6746, 0.2624], ["Br", "9b", 0.0343, 0.3482, 0.7654]], "relaxed_in": "r²SCAN+rVV10", "starting_structure": "a calculated one from the Alexandria database"}, "values": {"filled_shells": {"Ag 4d": {"electrons_per_atom": 9.9, "centre_eV": -2.12, "lower_mark_eV": -3.3, "upper_mark_eV": -0.6}, "Bi 6s": {"electrons_per_atom": 2.0, "centre_eV": -9.89, "lower_mark_eV": -13.0, "upper_mark_eV": -3.5}, "Bi 6p": {"electrons_per_atom": 2.0, "centre_eV": null, "lower_mark_eV": null, "upper_mark_eV": -2.0}, "Br 4p": {"electrons_per_atom": 5.5, "centre_eV": -2.09, "lower_mark_eV": -3.7, "upper_mark_eV": -0.9}}, "shares_within_0.3_eV_of_the_valence_band_top_percent": {"Br 4p": 62, "Ag 4d": 31, "Bi 6s": 5, "Bi 6p": 1, "the rest": 1}, "shares_within_0.3_eV_of_the_conduction_band_bottom_percent": {"Bi 6p": 51, "Br 4p": 20, "the rest": 28}, "shares_of_the_highest_filled_state_percent": {"Br 4p": 64, "Ag 4d": 30, "Bi 6s": 5, "the rest": 1}, "shares_of_the_lowest_empty_state_percent": {"Bi 6p": 51, "Br 4p": 18, "the rest": 31}}, "ground_state": {"method": "r²SCAN+rVV10", "program": "our DFT code", "energy_above_hull_meV_per_atom": 15, "magnetic_order": "none"}, "notes_on_the_results": {"notes": ["Part of Bi 6p lies far down, among the s bands, which pull its lower mark down to −12.6 eV, and can pull its centre too, which comes out at −4.39 eV, so neither is given as a value."]}, "run_times": {"this_property": ["Our DFT code, r²SCAN+rVV10 single point with density of states (10 atoms, 5×5×5 k-mesh, 10×10×10 k-mesh for the density of states): 50 s on 16 vCPUs (Intel Xeon)."]}}